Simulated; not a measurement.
{"formula": "Cs2Sb", "space_group": "Pnma", "property": "relaxed structure and ground state", "method": {"name": "revPBE", "program": "dft", "in_general": "The crystal is relaxed with density functional theory in a plane-wave PAW code, using revPBE, a GGA functional, with spin. DFT starts from a learned potential's guess (PET-MAD or PET-OMat) where that lies near the starting structure, and from the starting structure too where the guess goes far. A few collinear magnetic orders are tried wherever a moment survives, and the relaxation keeps the starting symmetry unless such an order lowers it. All this is at 0 K, for perfectly ordered crystals, without zero-point energy, spin–orbit coupling, a Hubbard U or long-range dispersion forces."}, "values": {"volume_Å3_per_atom": 54.74, "density_g_per_cm3": 3.92, "formation_energy_eV_per_atom": -0.372, "band_gap_eV": 0.14, "least_direct_gap_eV": 0.14, "magnetic_order": "none"}, "structure": {"cell": {"a": 17.052, "b": 6.693, "c": 11.513}, "sites": [["Cs", "4c", 0.0316, 0.25, 0.1388], ["Cs", "4c", 0.2122, 0.25, 0.8599], ["Cs", "4c", 0.2702, 0.25, 0.1957], ["Cs", "4c", 0.4475, 0.25, 0.8916], ["Sb", "4c", 0.1658, 0.25, 0.515], ["Sb", "4c", 0.3391, 0.25, 0.5486]], "relaxed_in": "revPBE", "starting_structure": "a measured one from the Crystallography Open Database", "before_relaxation": {"space_group": "Pnma", "cell": {"a": 15.985, "b": 6.319, "c": 10.995}, "sites": [["Cs", "4c", 0.0065, 0.25, 0.1743], ["Cs", "4c", 0.2044, 0.25, 0.9059], ["Cs", "4c", 0.2561, 0.25, 0.2398], ["Cs", "4c", 0.4393, 0.25, 0.9136], ["Sb", "4c", 0.1618, 0.25, 0.5629], ["Sb", "4c", 0.3436, 0.25, 0.5916]]}}, "measured": ["Measured at an unlisted temperature: a = 15.985 Å, b = 6.319 Å and c = 10.995 Å (Hirschle and Röhr, Zeitschrift für anorganische und allgemeine Chemie 626, 1992, 2000; COD 1526333). The relaxed volume is 18.3% larger. In the measured cell, the relaxed fractional coordinates put the farthest atom 0.56 Å from its measured place. One Cs atom's 8 nearest Cs in the measured crystal lie at a mean of 4.37 Å, and in the relaxed one the same atoms lie at a mean of 4.82 Å. Either the calculation or the measurement may be at fault, since published coordinates are often much less sure than the cell."], "notes_on_the_results": {"notes": ["Relaxed Cs₂Sb: space group Pnma, 24 atoms in the primitive cell, 54.74 Å³ per atom, 3.92 g/cm³", "Neighbours: Cs1 has 3 Sb (1 at 3.93 and 2 at 4.14 Å) and 7 Cs at 4.12 to 4.85 Å [1 more Sb at 4.90 Å]. Cs2 has 5 Cs at 3.86 to 4.45 Å and 6 Sb at 4.05 to 4.33 Å. Cs3 has 6 Cs (4 at 3.86 to 4.12 and 2 at 4.63 to 4.85 Å) and 6 Sb (3 at 4.09, 2 at 4.19 and 1 at 4.23 Å). Cs4 has 4 Sb (1 at 3.87, 2 at 4.12 and 1 at 4.36 Å) and 6 Cs at 4.03 to 4.63 Å. Sb1 has 1 Sb at 2.98 Å and 9 Cs at 3.87 to 4.33 Å [1 more Cs at 4.90 Å]. Sb2 has 1 Sb at 2.98 Å and 10 Cs at 3.93 to 4.36 Å.", "DFT ends in this structure both from the starting structure and from a learned potential's guess.", "Formation energy: −0.372 eV per atom, from bcc Cs (space group Im-3m) and rhombohedral Sb (space group R-3m).", "Magnetism: no moments survive from a start with parallel spins.", "Band gap (revPBE): 0.14 eV, direct, at Γ."]}, "run_times": {"this_calculation": ["revPBE single point, 4 runs (24 atoms): from 13 s (12 k-points, light settings) to 39 s (8 k-points, spin-polarised) on 4 vCPUs (AMD EPYC), summing to 1.9 min.", "revPBE relaxation, 4 runs (24 atoms): from 14 s (36 k-points, 2 steps) to 2.0 min (16 k-points, 10 steps) on 16 vCPUs, summing to 3.6 min.", "revPBE relaxation (24 atoms, 8 k-points, 2 steps): 20 s on 4 vCPUs (AMD EPYC).", "revPBE single point with band energies (24 atoms, 24 k-points, bands at 42 k-points): 30 s on 16 vCPUs (AMD EPYC).", "revPBE single point with band energies (24 atoms, 24 k-points, bands at 4 k-points): 25 s on 4 vCPUs (AMD EPYC).", "Together these used 75 vCPU-minutes."]}}